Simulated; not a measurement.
{"subject": "Diffusion of one Ag adatom at a close-packed step of Au(100)", "series": ["Adatoms at a close-packed step of Au(100), in which the adatom changes", "Ag adatoms at a close-packed step of metals' fcc (100) faces, in which the substrate's metal changes"], "substrate": "The cell has Au₈₀ and one adatom, in 11.60 × 13.29 Å at 84°, and is 24.1 Å high. It was cut from the fcc crystal (a = 4.101 Å in r²SCAN+rVV10), with close-packed rows along x, and its lowest 40 atoms are held. The slab is the vicinal (9 1 1) face, whose straight steps have no kinks and lie only four or five rows apart. The clean slab was relaxed in each semilocal method, also from one random shake, which found nothing lower by over 0.02 eV. No other reconstruction was tried, whatever the real face does.", "method": {"r²SCAN+rVV10": "Plane-wave PAW in the DFT code, with a cutoff of 450 eV (the middle of a smooth one), 3 × 3 k-points centred on Γ, Gaussian smearing of 0.15 eV extrapolated to zero, and a dipole correction. Sites and saddles were run without spin, unless a test of each found a lower magnetic state. Each site and saddle is converged to 0.03 eV/Å on DFT's own forces, and each saddle's DFT curvature along its path is negative or nearly zero, unless a doubt says otherwise. Forces had an SCF tolerance of 1e-6 eV an atom, which is looser than the default. Each energy had the default, and the program's search for lower electronic states.", "PBEsol": "Converged in the same way at its own lattice constant (-0.4%), with a cutoff of 420 eV. Its points began at r²SCAN+rVV10's, and it had no search of its own for other sites or paths.", "RPBE": "Converged in the same way at its own lattice constant (+2.4%), with a cutoff of 420 eV. Its points began at r²SCAN+rVV10's, and it had no search of its own for other sites or paths.", "search": "The learned potential PET-MAD-S v1.6.0, corrected to this case's 28 r²SCAN+rVV10 points, proposed the structures. From 19 unlike places it found 4 sites and traced 6 paths between sites, and 1 exchange with one surface atom, of which DFT followed the lowest if it came within about 0.6 eV of the hops. Every energy here is DFT's, but which sites a saddle joins, and the stability of each point in other directions, rest on that corrected potential.", "left_out": "The energies have no zero-point or thermal part, and no spin–orbit coupling. The cell is neutral, and the surface has no defects but those named."}, "known_errors": ["Against 5 measured barriers along steps, r²SCAN+rVV10's median error is 35% (0.27 eV), and against 10 measured Ehrlich–Schwoebel barriers it is 0.15 eV (120% of their mean size), with 0.68 eV the worst. PBEsol's are 39% and 136%, and RPBE's 30% and 98%. Always guessing the median measured value would err by 18% and 0.05 eV (44%), so both miss our marks. It was noticed afterwards that one measured descent probably counts from a trap at the step's brink. Counted so, r²SCAN+rVV10's median error falls to 0.10 eV (85%), which still misses. Real steps have kinks, at which descent can be easier. On flat faces, mostly of metals, r²SCAN+rVV10's barriers have a median error of 26% against 87 measurements, which misses our mark of 20%.", "Against 26 measured adsorption energies of metal atoms, nearly all on metals, r²SCAN+rVV10's median error is 26% (0.53 eV; always guessing the measured median gives 15%), and it binds too strongly in 21. That misses our mark of 10%.", "A harder search from other starts, begun on another potential, was made for 7 random cases of this sort (1 slower one had not ended, and may do worse). It changed none of 27 barriers by over 0.03 eV, and 1 more had a value in only one of the searches. Rearranged structures are only met by chance, and it met one over 0.1 eV below the usual search's lowest in none of those cases.", "In 4 random cases at steps, one more layer with a finer k-mesh and more vacuum changed barriers by a mean of 0.02 eV (4% of their mean size) and at most 0.05 eV, and adsorption energies by a mean of 0.01 eV (1% or less of their mean size) and at most 0.01 eV. It changed one case's Ehrlich–Schwoebel barriers by more, from +0.09 to -0.06 eV by a hop, and from -0.07 to -0.16 by exchange. Wider terraces weren't tried. "], "meanings": "An adsorption energy is from the clean slab and the free atom, and is negative where the atom binds. The terrace's hop runs along the step, between the first and second rows behind the edge's own. A barrier for descending counts from the lowest site at the brink, or from the terrace's if the brink has none. An Ehrlich–Schwoebel barrier is the descent's saddle less that of the terrace's hop. In an exchange the adatom takes the place of an atom of the edge, and pushes it out to the step's foot. Exchange on the terrace and along the foot isn't covered, though on some (100) faces it is the terrace's easier move.", "energies_eV": {"barrier for hopping on the terrace": {"r²SCAN+rVV10": 0.581, "PBEsol": 0.608, "RPBE": 0.417}, "barrier for hopping along the step's foot": {"r²SCAN+rVV10": 0.359, "PBEsol": 0.391, "RPBE": 0.265}, "barrier for descending by a hop": {"r²SCAN+rVV10": 0.777, "PBEsol": 0.773, "RPBE": 0.507}, "Ehrlich–Schwoebel barrier, by a hop": {"r²SCAN+rVV10": 0.204, "PBEsol": 0.159, "RPBE": 0.082}, "barrier for descending by exchange": {"r²SCAN+rVV10": 0.562, "PBEsol": 0.666, "RPBE": 0.447}, "Ehrlich–Schwoebel barrier, by exchange": {"r²SCAN+rVV10": -0.011, "PBEsol": 0.053, "RPBE": 0.022}, "energy at the step's foot, from the terrace": {"r²SCAN+rVV10": -0.236, "PBEsol": -0.215, "RPBE": -0.111}, "adsorption energy at the step's foot": {"r²SCAN+rVV10": -3.152, "PBEsol": -3.044, "RPBE": -2.004}}, "agreement_between_methods": ["The barrier for hopping along the step's foot spans 0.126 eV among these 3 methods, or 37% of their mean size.", "The adsorption energy at the step's foot spans 1.148 eV among these 3 methods, or 42% of their mean size.", "Of descent by a hop and descent by exchange, descent by exchange is lower in r²SCAN+rVV10, PBEsol and RPBE."], "rates_per_second": {"about": "At 25, 100, 250 and 400 °C, for crossing one copy of that saddle from the site that its barrier counts from, by transition-state theory with no tunnelling or recrossing. Every method takes r²SCAN+rVV10's prefactors, which treat the adatom alone, on a held slab, as a quantum harmonic oscillator. The prefactors haven't been checked against measurements, and an error of 0.1 eV in a barrier changes a rate 49-fold at 25 °C and 5.6-fold at 400 °C.", "hopping on the terrace": {"prefactor": "2.7e12, 2.7e12, 2.7e12, 2.7e12 (from vibrations of 2.8, 2.9 and 3.6 THz at the site, and 2.7 and 4.1 THz across the saddle)", "r²SCAN+rVV10": "4.1e2, 3.8e4, 6.8e6, 1.2e8", "PBEsol": "1.4e2, 1.6e4, 3.7e6, 7.5e7", "RPBE": "2.4e5, 6.2e6, 2.6e8, 2.0e9", "fastest_over_slowest": "1.7e3, 3.8e2, 69, 27"}, "hopping along the step's foot": {"prefactor": "3.0e12, 3.0e12, 3.0e12, 3.0e12 (from vibrations of 2.6, 2.9 and 3.6 THz at the site, and 2.2 and 4.1 THz across the saddle)", "r²SCAN+rVV10": "2.6e6, 4.2e7, 1.0e9, 6.1e9", "PBEsol": "7.4e5, 1.6e7, 5.1e8, 3.5e9", "RPBE": "9.9e7, 7.9e8, 8.3e9, 3.1e10", "fastest_over_slowest": "1.3e2, 50, 16, 8.8"}, "descending by a hop": {"prefactor": "2.8e12, 2.8e12, 2.8e12, 2.7e12 (from vibrations of 2.9, 2.9 and 3.6 THz at the site, and 2.7 and 4.1 THz across the saddle)", "r²SCAN+rVV10": "2.0e-1, 8.8e1, 9.0e4, 4.2e6", "PBEsol": "2.4e-1, 1.0e2, 9.8e4, 4.5e6", "RPBE": "7.4e3, 3.9e5, 3.6e7, 4.4e8", "fastest_over_slowest": "3.7e4, 4.4e3, 4.0e2, 1.1e2"}, "descending by exchange": {"prefactor": "2.7e12, 2.7e12, 2.7e12, 2.7e12 (assumed to be that for hopping on the terrace, so these rates may be tenfold off or more)", "r²SCAN+rVV10": "8.5e2, 6.9e4, 1.0e7, 1.7e8", "PBEsol": "1.5e1, 2.7e3, 1.0e6, 2.8e7", "RPBE": "7.5e4, 2.5e6, 1.3e8, 1.2e9", "fastest_over_slowest": "5.0e3, 9.1e2, 1.3e2, 44"}}, "sites_and_saddles_in_r²SCAN+rVV10": {"terrace site": {"nearest_neighbours_A": "4 Au at 2.73", "distance_beyond_the_edge's_row_A": -4.25, "height_over_the_edge's_row_A": 1.87, "most_displaced_atom_of_the_slab": "Au, by 0.10 Å", "adatom's_Bader_charge_e": 0.25, "adatom's_Hirshfeld_moment_muB": 0.0, "change_in_the_work_function_eV": -0.27, "atoms_around_the_adatom_A": "Ag 0.00 0.00 0.00; Au 1.53 1.70 -1.49; Au -1.53 1.70 -1.49; Au -1.52 -1.23 -1.91; Au 1.52 -1.23 -1.91; Au 0.00 0.55 -3.70"}, "saddle on the terrace": {"energy_over_the_terrace_site_eV": 0.581, "nearest_neighbours_A": "2 Au at 2.64", "distance_beyond_the_edge's_row_A": -4.24, "height_over_the_edge's_row_A": 2.26, "most_displaced_atom_of_the_slab": "Au, by 0.12 Å", "adatom's_Bader_charge_e": 0.26, "adatom's_Hirshfeld_moment_muB": 0.0, "change_in_the_work_function_eV": -0.4, "adatom's_rough_share_of_the_motion_along_the_path": 0.95, "atoms_around_the_adatom_A": "Ag 0.00 0.00 0.00; Au 0.00 1.82 -1.91; Au 0.00 -1.22 -2.34; Au 2.90 1.68 -1.87; Au -2.90 1.69 -1.87; Au -2.89 -1.12 -2.27; Au 2.90 -1.12 -2.28"}, "site at the brink": {"energy_over_the_terrace_site_eV": 0.008, "nearest_neighbours_A": "2 Au at 2.72, 1 Au at 2.73, 1 Au at 2.74", "distance_beyond_the_edge's_row_A": -1.37, "height_over_the_edge's_row_A": 1.78, "most_displaced_atom_of_the_slab": "Au, by 0.11 Å", "adatom's_Bader_charge_e": 0.24, "adatom's_Hirshfeld_moment_muB": 0.0, "change_in_the_work_function_eV": -0.3, "atoms_around_the_adatom_A": "Ag 0.00 0.00 0.00; Au -1.52 -1.27 -1.86; Au 1.53 -1.27 -1.85; Au -1.50 1.70 -1.52; Au 1.51 1.70 -1.53; Au 0.00 0.60 -3.66"}, "saddle of the descent by a hop": {"energy_over_the_terrace_site_eV": 0.785, "nearest_neighbours_A": "2 Au at 2.64", "distance_beyond_the_edge's_row_A": 0.63, "height_over_the_edge's_row_A": 2.06, "most_displaced_atom_of_the_slab": "Au, by 0.10 Å", "adatom's_Bader_charge_e": 0.24, "adatom's_Hirshfeld_moment_muB": 0.0, "change_in_the_work_function_eV": -0.48, "adatom's_rough_share_of_the_motion_along_the_path": 0.98, "atoms_around_the_adatom_A": "Ag 0.00 0.00 0.00; Au -1.55 -0.32 -2.11; Au 1.55 -0.32 -2.11; Au 0.00 1.63 -3.56; Au 1.45 -3.16 -2.45; Au -1.45 -3.16 -2.45"}, "saddle of the descent by exchange": {"energy_over_the_terrace_site_eV": 0.57, "nearest_neighbours_A": "2 Au at 2.65, 1 Au at 2.68, 1 Au at 2.87, 1 Au at 2.89", "distance_beyond_the_edge's_row_A": -0.87, "height_over_the_edge's_row_A": 0.93, "most_displaced_atom_of_the_slab": "Au, by 1.51 Å, with its neighbours 1 Au at 2.64, 1 Ag at 2.65, 1 Au at 2.78, 1 Au at 2.80 Å", "adatom's_Bader_charge_e": 0.25, "adatom's_Hirshfeld_moment_muB": 0.0, "change_in_the_work_function_eV": -0.12, "adatom's_rough_share_of_the_motion_along_the_path": 0.52, "atoms_around_the_adatom_A": "Ag 0.00 0.00 0.00; Au -0.98 -2.19 -1.12; Au -1.23 2.34 -0.19; Au 2.36 1.03 -0.73; Au 0.61 -0.02 -2.80; Au 1.97 -1.83 -1.06; Au -2.18 -0.07 -2.79; Au 0.65 2.83 -2.18; Au -3.67 1.07 -0.76"}, "site at the step's foot": {"energy_over_the_terrace_site_eV": -0.236, "nearest_neighbours_A": "2 Au at 2.74, 2 Au at 2.80, 1 Au at 2.88", "distance_beyond_the_edge's_row_A": 2.97, "height_over_the_edge's_row_A": -0.02, "most_displaced_atom_of_the_slab": "Au, by 0.18 Å", "adatom's_Bader_charge_e": 0.27, "adatom's_Hirshfeld_moment_muB": 0.0, "change_in_the_work_function_eV": -0.17, "atoms_around_the_adatom_A": "Ag 0.00 0.00 0.00; Au 1.55 -1.03 -2.01; Au -1.56 -1.03 -2.01; Au -1.48 1.83 -1.53; Au 1.47 1.84 -1.53; Au 0.00 -2.85 -0.42; Au 0.00 0.61 -3.83; Au 2.92 -2.95 -0.42; Au -2.92 -2.96 -0.43"}, "saddle along the step's foot": {"energy_over_the_terrace_site_eV": 0.123, "nearest_neighbours_A": "1 Au at 2.63, 1 Au at 2.85, 1 Au at 2.89, 1 Au at 2.91", "distance_beyond_the_edge's_row_A": 2.58, "height_over_the_edge's_row_A": 0.38, "most_displaced_atom_of_the_slab": "Au, by 0.36 Å", "adatom's_Bader_charge_e": 0.28, "adatom's_Hirshfeld_moment_muB": 0.0, "change_in_the_work_function_eV": -0.23, "adatom's_rough_share_of_the_motion_along_the_path": 0.91, "atoms_around_the_adatom_A": "Ag 0.00 0.00 0.00; Au -0.02 -0.64 -2.55; Au -0.02 2.21 -1.81; Au 1.43 -2.41 -0.73; Au -1.45 -2.41 -0.74; Au 2.91 -0.49 -2.20; Au -2.94 -0.50 -2.20; Au 2.87 2.28 -1.89; Au -2.90 2.28 -1.89"}}, "clean_surface": {"work_function_eV": {"r²SCAN+rVV10": 5.13, "PBEsol": 5.18, "RPBE": 4.89}}, "free_atom": {"moment_muB": {"r²SCAN+rVV10": 1.0, "PBEsol": 1.0, "RPBE": 1.0}}, "run_times": ["r²SCAN+rVV10 relaxation of a bulk metal in the DFT code (1 atoms): 8 s on 8 vCPUs (AMD EPYC).", "r²SCAN+rVV10 relaxation of a clean slab (80 atoms): 1,035 s on 16 vCPUs (AMD EPYC 9755).", "search for sites and paths on the learned potential PET-MAD-S v1.6.0 (81 atoms): 445 s on 8 vCPUs (AMD EPYC).", "r²SCAN+rVV10 single points that steer the search in the DFT code, 4 runs (81 atoms): 19 to 28 s each on one H100.", "search for sites and paths on the learned potential PET-MAD-S v1.6.0, corrected to the DFT points so far, 2 runs (81 atoms): 448 to 528 s each on 8 vCPUs (AMD EPYC).", "r²SCAN+rVV10 points that settle a minimum, and its search for lower states, in the DFT code, 3 runs (81 atoms): 38 to 52 s each on one H100.", "r²SCAN+rVV10 points that settle a saddle, and its search for lower states, in the DFT code, 4 runs (81 atoms): 42 to 56 s each on one H100.", "r²SCAN+rVV10 single point of a clean slab, with the search for lower states, in the DFT code (80 atoms): 721 s on 16 vCPUs (AMD EPYC).", "r²SCAN+rVV10 states of a free atom in the DFT code (1 atoms): 28 s on 8 vCPUs (AMD EPYC).", "r²SCAN+rVV10 single points for the adatom's vibrations in the DFT code, 6 runs (81 atoms): 24 to 27 s each on one H100.", "PBEsol relaxation of a bulk metal in the DFT code (1 atoms): 7 s on 8 vCPUs (AMD EPYC).", "PBEsol relaxation of a clean slab, 2 runs (80 atoms): 87 to 817 s each on 16 vCPUs (Intel Xeon 6975P-C, Intel Xeon Platinum 8488C).", "PBEsol single point of a clean slab, with the search for lower states, in the DFT code (80 atoms): 424 s on 16 vCPUs (Intel Xeon 6975P-C).", "PBEsol states of a free atom in the DFT code (1 atoms): 9 s on 8 vCPUs (AMD EPYC).", "PBEsol points that settle a minimum, and its search for lower states, in the DFT code, 3 runs (81 atoms): 29 to 32 s each on one H100.", "PBEsol points that settle a saddle, and its search for lower states, in the DFT code, 4 runs (81 atoms): 32 to 59 s each on one H100.", "RPBE relaxation of a bulk metal in the DFT code (1 atoms): 7 s on 8 vCPUs (AMD EPYC).", "RPBE relaxation of a clean slab, 2 runs (80 atoms): 122 to 603 s each on 16 vCPUs (AMD EPYC 9755).", "RPBE single point of a clean slab, with the search for lower states, in the DFT code (80 atoms): 672 s on 16 vCPUs (AMD EPYC 9755).", "RPBE states of a free atom in the DFT code (1 atoms): 10 s on 8 vCPUs (AMD EPYC).", "RPBE points that settle a minimum, and its search for lower states, in the DFT code, 3 runs (81 atoms): 29 to 41 s each on one H100.", "RPBE points that settle a saddle, and its search for lower states, in the DFT code, 4 runs (81 atoms): 36 to 58 s each on one H100."]}